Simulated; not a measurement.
{"what": "Decomposition of SiCl3I in the gas", "formula": "SiCl3I", "about": "The first step by which one uncharged molecule falls into two, in the gas, which competes with atomic layer deposition. Routes of several steps, chains of radicals, reactions between molecules and those on surfaces weren't searched, and any of them can be far faster. The molecule is a precursor, a co-reactant or a possible by-product of a cycle that deposits a conductor, and may never have been made. Formulas show which atoms are joined, and no multiple bonds.", "method": {"program": "The DFT code, in Gaussian basis sets, with all electrons and scalar relativity (X2C), but for the values that are marked as in plane waves.", "search": "The learned potential OrbMol-v2 searched each species' shapes, conformers and spins. It also ranked the breaking of every bond outside a ring, and the usual eliminations, in which an atom or group moves through a ring of up to six to another that then leaves. It sought the saddles of up to six with low products. DFT followed the loss of each ligand from a metal, and what the potential found likeliest of the rest. Retro-ene steps, those that break two bonds of a ring, and most within one alkyl group weren't searched.", "structures": "The lowest few forms of each low spin, and the saddles, were relaxed in PBE0-D3(BJ), which also gave the harmonic vibrations. That used x2c-TZVPPall on C and H, and the energies' basis on other atoms.", "energies": "Single points on those structures, each with a search for lower electronic states, in x2c-TZVPPall (quadruple zeta from K on) with added diffuse functions, and with no counterpoise correction. Open shells are unrestricted, and so is a singlet where that lowers it. Each species has the spin that is lowest in ωB97M-V, which is the main method, and a saddle has the molecule's. ωB97M(2) is a double hybrid, which can fail badly for a partly filled d shell.", "CCSD(T)": "On restricted Hartree–Fock orbitals, in x2c-TZVPPall, plus MP2's change on going to x2c-QZVPPall with added diffuse functions. Hf to Hg instead have cc-pwCVTZ-PP and cc-pwCVQZ-PP, with core potentials. The valence is correlated, with any shells just under it. It isn't extrapolated to a complete basis.", "plane_waves": "Four functionals that are used on metals' surfaces are shown for comparison, and enter no rate. They are PAW single points on the same structures and spins, with 10 Å or more between periodic images, and cutoffs centred on 510 or 570 eV. RPBE has no dispersion, and optB88-vdW is close kin to rev-vdW-DF2, so their agreement shows little.", "thermal_terms": "An ideal gas of rigid rotors with unscaled harmonic vibrations, in one conformer. The entropy of modes under about 100 cm⁻¹ is damped by Grimme's formula. All the methods share these terms, and the spin–orbit shift.", "charges_and_bond_orders": "Intrinsic charges come from the DFT code's own form of intrinsic atomic orbitals, and bond orders are Wiberg–Mayer indices in similar orbitals.", "rates": "A channel with a saddle has transition-state theory's rate, with no tunnelling. One without is a rough ceiling, as no path was calculated: the equilibrium constant, times the rate at which its products would rejoin at every collision of hard spheres 5 Å across. That ceiling and kT/h cap every channel. A barrier to rejoining, a change of spin or the need to line up can make the real rate lower by powers of ten. Each is then slowed to 100 Pa of N2 by Lindemann and Hinshelwood's formula, with strong collisions and harmonic states. They're forward rates alone, and an error of 10 kJ/mol changes one 8-fold at 300 °C. The shared entropies' error can be tenfold too, and isn't in the spread."}, "check_against_measurements": "On 36 measured main-group bond enthalpies (nearly all to H, halogens or alkyls, and none of them to Ga or In), ωB97M-V is off by a mean of 10 kJ/mol (3.1%), and passes the marks that were set beforehand. Against 5 measured rates of silanes' and aluminium alkyls' eliminations at high pressure, the rates were off by a mean factor of 18.1 in ωB97M-V, 19.8 in PBE0-D3(BJ) and 86.0 in r²SCAN-D4. As free-energy barriers, in ωB97M-V, 8 differences between them of over 0.2 eV (0.68 on average) were 29% off, and 100% had the right sign. So ωB97M-V missed our pass mark (tenfold, with differences under 50% off and 85% right in sign). No transition metal's rate was checked, nor the slowing at low pressure.", "searched": {"starts_of_the_molecule": 16, "channels_ranked_by_the_learned_potential": 4, "saddles_sought": 0, "saddles_that_it_found": 0}, "channels": [{"reaction": "SiCl3I → SiCl3 + I", "how": "a covalent bond breaks", "products_less_the_molecule": {"enthalpy_at_298_K_kJ_per_mol": {"ωB97M-V": 294.8, "PBE0-D3(BJ)": 292.5, "r²SCAN-D4": 283.6, "ωB97M(2)": 304.5, "CCSD(T)": 300.1}, "agreement": "They agree on its sign, and span 21 kJ/mol, or 7% of ωB97M-V's.", "the_same_in_plane_waves": {"rev-vdW-DF2": 281.4, "r²SCAN+rVV10": 285.8, "optB88-vdW": 278.1, "RPBE": 252.8}, "spin–orbit_shift_within_those_kJ_per_mol (self-consistent two-component PBE0's)": -31.6, "PBE0-D3(BJ)_entropy_at_298_K_and_1_bar_J_per_mol_K": 138}, "ceiling_on_the_forward_rate_at_300_°C": {"log10_per_s_in_100_Pa_of_N2": {"ωB97M-V": -11.4, "PBE0-D3(BJ)": -11.2, "r²SCAN-D4": -10.5, "ωB97M(2)": -12.1, "CCSD(T)": -11.8}, "in_ωB97M-V": {"at_high_pressure": {"log10_per_s": -10.0, "Arrhenius_energy_kJ_per_mol": 293, "log10_of_the_prefactor_per_s": 16.8}, "log10_of_the_share_of_10_Pa_of_this_reactant_that_this_step_alone_would_split_at_equilibrium": -7.8}}}], "these_channels_together": {"conditions": "10 Pa of the vapour in 100 Pa of N2. In ωB97M-V at 300 °C the fastest is SiCl3I → SiCl3 + I, which has only a ceiling. It's for single molecules, with no oligomer counted.", "fastest_of_them_at_300_°C": "the same in every method", "log10_of_the_ceiling_on_the_forward_rate_per_s": {"100 °C": {"ωB97M-V": -24.9, "PBE0-D3(BJ)": -24.6, "r²SCAN-D4": -23.4, "ωB97M(2)": -26.2, "CCSD(T)": -25.6}, "200 °C": {"ωB97M-V": -16.6, "PBE0-D3(BJ)": -16.4, "r²SCAN-D4": -15.5, "ωB97M(2)": -17.6, "CCSD(T)": -17.1}, "300 °C": {"ωB97M-V": -11.4, "PBE0-D3(BJ)": -11.2, "r²SCAN-D4": -10.5, "ωB97M(2)": -12.1, "CCSD(T)": -11.8}, "400 °C": {"ωB97M-V": -7.8, "PBE0-D3(BJ)": -7.6, "r²SCAN-D4": -7.0, "ωB97M(2)": -8.4, "CCSD(T)": -8.1}}, "spread_across_methods_in_powers_of_ten": {"100 °C": 2.7, "200 °C": 2.1, "300 °C": 1.7, "400 °C": 1.4}, "°C_at_which_the_ceiling_on_the_forward_rate_reaches_0.01_per_s": {"ωB97M-V": 680, "PBE0-D3(BJ)": 675, "r²SCAN-D4": 645, "ωB97M(2)": 710, "CCSD(T)": 700}, "°C_at_which_SiCl3I → SiCl3 + I_alone_would_split_1%_of_10_Pa_of_its_reactant_at_equilibrium": {"ωB97M-V": 735, "PBE0-D3(BJ)": 725, "r²SCAN-D4": 695, "ωB97M(2)": 765, "CCSD(T)": 750}}, "species": [{"species": "SiCl3I", "spin_in_ωB97M-V": "singlet", "in_PBE0-D3(BJ)": {"bond_lengths_Å": {"Si–Cl": [2.03], "Si–I": [2.41]}, "dipole_moment_D": 0.47, "highest_filled_level_eV": -8.28, "orbital_gap_eV": 6.7, "zero_point_energy_kJ_per_mol": 17.1, "entropy_at_298_K_J_per_mol_K": 363, "atoms_Å": "Cl 0.000 0.000 0.000; Si -0.795 -1.587 0.981; Cl -2.808 -1.569 0.734; Cl -0.052 -3.293 0.177; I -0.247 -1.470 3.325"}}, {"species": "SiCl3", "spin_in_ωB97M-V": "doublet", "in_PBE0-D3(BJ)": {"bond_lengths_Å": {"Si–Cl": [2.04]}, "atoms_Å": "Cl 0.000 0.000 0.000; Si -0.946 -0.781 -1.634; Cl -1.088 -2.809 -1.432; Cl -2.818 0.021 -1.785"}}, {"species": "I", "spin_in_ωB97M-V": "doublet"}], "relaxed_again_in_plane_waves": {"method": "From the same search, relaxed in rev-vdW-DF2 with the spin held, and with vibrations by finite differences. Its entropy is harmonic, at 1 bar, with softer modes raised to 50 cm⁻¹.", "species": [{"species": "SiCl3I", "in_rev-vdW-DF2": {"spin": "singlet", "entropy_at_298_K_J_per_mol_K": 368, "wavenumbers_cm⁻¹_(imaginary_as_negative)": "111 111 157 184 184 316 498 575 576"}}]}, "run_times": ["search over shapes, conformers and spins, with the learned potential OrbMol-v2, 2 runs (4 to 5 atoms): 15 to 17 s each on 4 vCPUs (AMD EPYC, Intel Xeon).", "rev-vdW-DF2 relaxations and vibrations in plane waves, in the DFT code (5 atoms): 369 s on 8 vCPUs (AMD EPYC).", "single points in four functionals in plane waves, in the DFT code, 4 runs (1 to 5 atoms): 57 to 297 s each on 8 vCPUs (AMD EPYC).", "PBE0-D3(BJ) relaxations and vibrations, in the DFT code, 3 runs (1 to 5 atoms): 8 to 179 s each on 4 vCPUs (AMD EPYC).", "single points in four functionals, with PBE0's charges and bond orders, in the DFT code, 3 runs (1 to 5 atoms): 8 to 44 s each on 4 vCPUs (AMD EPYC).", "survey of the ways to fall apart, with the learned potential OrbMol-v2 (5 atoms): 19 s on 4 vCPUs (Intel Xeon).", "PBE0 single points without and with spin–orbit coupling, in the DFT code, 3 runs (1 to 5 atoms): 5 to 19 s each on 4 vCPUs (AMD EPYC).", "CCSD(T) in a triple-zeta basis, and MP2 in a quadruple-zeta one, in the DFT code, 2 runs (4 to 5 atoms): 26 to 33 s each on 8 vCPUs (AMD EPYC).", "CCSD(T) in a triple-zeta basis, and MP2 in a quadruple-zeta one, in the DFT code (1 atoms): 5 s on 4 vCPUs (AMD EPYC)."]}